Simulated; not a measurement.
{"formula": "LaIrGeO", "space_group": "P4/nmm", "property": "Bader charges", "method": {"name": "r²SCAN, with Bader's analysis of the density", "program": "our DFT code", "known_error": "In our tests on over 100 crystals, our DFT code's and VASP's mean charges of an element differed by 0.01 e in the median, and by about 0.3 e at most, in perchlorates, where our DFT code's match a calculation with all the electrons."}, "notes": ["A Bader charge is not an oxidation state: in a salt it's usually smaller, and in an alloy it also counts how the atoms share the space.", "Our own script averages the atoms' charges, and gives any maximum of the density on a bond between two like atoms of a non-metal or metalloid to those atoms.", "Electrons between the atoms, as in an electride, count as an atom's unless the density has a maximum there.", "The values leave out spin–orbit coupling."], "values": {"mean_charges_e": {"La": 2.01, "Ir": -0.75, "Ge": 0.09, "O": -1.35}, "mean_basin_volumes_Å3": {"La": 19.6, "Ir": 21.6, "Ge": 19.3, "O": 13.4}}, "structure": {"origin_choice": 2, "cell": {"a": 4.121, "c": 8.703}, "sites": [["La", "2c", 0.25, 0.25, 0.3625], ["Ir", "2a", 0.75, 0.25, 0], ["Ge", "2c", 0.25, 0.25, 0.8471], ["O", "2b", 0.75, 0.25, 0.5]], "relaxed_in": "r²SCAN", "starting_structure": "a calculated one from the Alexandria database"}, "ground_state": {"method": "r²SCAN", "program": "our DFT code", "energy_above_hull_meV_per_atom": 0, "magnetic_order": "none"}, "run_times": {"this_property": ["Our DFT code, r²SCAN single point with Bader charges (8 atoms, 576 k-points): 23 s on 4 vCPUs (AMD EPYC)."]}}